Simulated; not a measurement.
{"formula": "CaLaIrGa", "space_group": "Amm2", "property": "plasma frequency and Fermi velocity", "method": {"name": "r²SCAN", "program": "The DFT code and BoltzTraP2 26.3.1", "known_error": "In our tests on 28 metals, its plasma frequencies missed the measured ones by 13% in the median and were mostly too high, most of all in the magnets Fe and FeSn, at 1.7 and 2.6 times the measured."}, "notes": ["BoltzTraP2 interpolated the bands from 342 irreducible k-points. The sums over the Fermi surface are at 300 K, without spin–orbit coupling. The plasma frequency is Drude's, unscreened. All electrons are taken to have one mean free path λ, which isn't calculated. Correlations that make electrons heavier are left out."], "values": {"plasma_frequency_eV": 3.15, "rms_fermi_velocity_1e5_m_per_s": 3.97, "resistivity_times_mean_free_path_1e-16_ohm_m2": 20.9, "lowest_plasma_frequency_eV": 2.98, "highest_plasma_frequency_eV": 3.34, "resistivity_times_mean_free_path_along_best_axis_1e-16_ohm_m2": 19.1, "resistivity_times_mean_free_path_along_worst_axis_1e-16_ohm_m2": 22.0}, "structure": {"cell": {"a": 4.007, "b": 4.247, "c": 11.694}, "sites": [["Ca", "2a", 0, 0, 0], ["La", "2b", 0.5, 0, 0.2837], ["Ir", "2a", 0, 0, 0.7219], ["Ga", "2b", 0.5, 0, 0.583]], "relaxed_in": "r²SCAN", "starting_structure": "a calculated one from the Alexandria database"}, "ground_state": {"method": "r²SCAN", "program": "dft", "energy_above_hull_meV_per_atom": 24, "magnetic_order": "none"}, "notes_on_the_results": {"notes": ["The plasma frequency is 3.34 eV along b, 3.12 along a and 2.98 along c, with a root mean square of 3.15. On their own k-mesh, these sums have 0.60 states per eV and atom at the Fermi level.", "The resistivity times λ is 19.1 × 10⁻¹⁶ Ω m² along b, 21.8 along c and 22.0 along a, with a harmonic mean of 20.9."]}, "run_times": {"this_property": ["r²SCAN single point with band energies, 3 runs (4 atoms, 480 k-points): from 25 s (bands at 149 k-points) to 37 s (bands at 320 k-points) on 4 vCPUs (AMD EPYC), summing to 91 s.", "BoltzTraP2, band interpolation and Boltzmann transport, 2 runs (4 atoms, 3 bands): 3 s (149 irreducible k-points) and 3 s (342 irreducible k-points) on 4 vCPUs (Intel Xeon).", "Together these used 6.5 vCPU-minutes."]}}